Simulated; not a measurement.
{"formula": "La2Th", "space_group": "I4/mmm", "property": "optical response and colour of a metal", "method": {"name": "r²SCAN", "program": "dft", "known_error": "In our tests on 21 metals, its reflectance near 633 nm missed the measured one by 4 percentage points in the median, but by 19 to 28 in copper, TiN and AuAl₂, and in an earlier test by 38 in VN."}, "notes": ["The spectrum is that of independent particles, without local fields or spin–orbit coupling. The free electrons' damping isn't calculated, but taken as 0.1 eV. The transitions between bands are smeared by 0.1 eV, and their lifetimes, which would smooth peaks and dips, are left out.", "A reflectance is a flat surface's at normal incidence, and the colour is that of its mirror reflection in daylight. They and ε are means over polarisations. The film is free-standing and has that mean ε, and the sunlight is AM1.5G. The sphere is far smaller than the wavelength, and a value for a range is a mean over photon energy.", "r²SCAN misplaces the f levels of La, so the transitions from or to them are unreliable.", "The lowest plasmon is taken as the first energy at which ε₁ rises through zero with an ε₂ under 2, or under 5 if that zero is sharp. The strongest peak of energy loss can lie far higher. Over 8 eV ε₁ often grazes zero, so the plasmon can be many eV wide, and another zero could have counted. Its energy hasn't been tested against measurement."], "structure": {"cell": {"a": 3.618, "c": 16.181}, "sites": [["La", "4e", 0, 0, 0.3477], ["Th", "2a", 0, 0, 0]], "relaxed_in": "r²SCAN", "starting_structure": "a calculated one from the Alexandria database"}, "values": {"unscreened_plasma_energy_of_free_electrons_eV": 4.62, "least_unscreened_plasma_energy_over_polarisations_eV": 4.25, "polarisation_of_plasmon_and_onset": "across c", "lowest_plasmon_eV": 10.68, "interband_onset_eV": null, "reflectance_percent": {"450 nm": 75, "550 nm": 73, "633 nm": 73, "650 nm": 74}, "permittivity_at_633_nm": {"ε1": -20, "ε2": 27}, "interband_ε2": {"0.5 eV": 106, "0.75 eV": 78, "1 eV": 72, "1.25 eV": 53, "1.5 eV": 43, "2 eV": 26, "3 eV": 10, "5 eV": 3.7}, "plasmonic_quality_−ε1/ε2_at_633_nm": 0.73, "colour_CIELAB": {"L*": 89, "a*": 0, "b*": -1, "C*": 1}, "sunlight_absorbed_by_an_opaque_piece_percent": 26, "daylight_through_a_10_nm_film_percent": 15, "width_of_hyperbolic_range_eV": 0.0, "absorption_of_a_small_sphere_in_water_um2_per_um3": {"400 to 700 nm": 10, "700 to 1350 nm": 2.6}, "mean_interband_ε2_from_800_to_2500_nm": 67}, "ground_state": {"method": "r²SCAN", "program": "dft", "energy_above_hull_meV_per_atom": 0, "magnetic_order": "none"}, "notes_on_the_results": {"notes": ["The free electrons' plasma energy is 4.62 eV (4.8 across c and 4.2 along c). The plasmon is given for light polarised across c, where the crystal conducts best. With the transitions between bands, the lowest plasmon lies at 10.68 eV, where that polarisation's ε₁ rises through zero and ε₂, with the free electrons' part, is 0.50.", "For light polarised across c, the ε₂ of the transitions between bands is already over 1 at 0.3 eV, the lowest energy that is looked at, so no onset is given. A clear window, in which it stays under 1 just above the plasmon, is looked for only where the plasmon lies under 5 eV.", "The absorption of a small sphere of it in water has no strong, clear peak between 0.5 and 5 eV, but rises to 143 μm² per μm³ by 5 eV. The sphere's plasmon needs ε₁ near −3.5 and a small ε₂.", "From 0.75 eV to 1.00 eV, ε₁ is negative for one polarisation and positive for another. But to count as hyperbolic it has to be larger in size than ε₂ in both, and no such range is 0.05 eV wide. Within that stretch it comes nearest at 0.88 eV, where ε is −23 + 86i across c and 5.4 + 71i along c."]}, "run_times": {"this_property": ["r²SCAN single point with independent-particle optics (3 atoms, 576 k-points, 84 bands, k·p interpolation between the k-points): 61 s on 4 vCPUs (Intel Xeon)."]}}